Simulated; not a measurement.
{"formula": "Mg4In2Ga", "space_group": "Immm", "property": "orbital make-up of the electronic states", "method": {"name": "r²SCAN, with Löwdin's projections of the states", "program": "our DFT code", "known_error": "In our tests on 61 crystals, our DFT code and VASP agreed within 0.05 eV on a centre and 1 point on a share nine times in ten, but another choice of orbitals often changes a share by 10 to 60% of itself, and typically moves a centre by 0.1 eV, or by 0.3 for an early metal's d and 0.7 for a metal's p."}, "notes": ["Our DFT code projects the states on free atoms' orbitals, made orthogonal by Löwdin's method, and our own script averages over energy, so counts and shares are approximate.", "A shell's centre is the mean energy of the middle 80% of its filled states, over all its element's atoms, and its marks are the means around their 10% and 90% points. Its count includes its share of the bonds, so a formally empty shell has one too.", "Energies are from the Fermi level, and states are counted down to −17 eV. A shell may have gaps between its marks, so its centre is a mean and needn't be a level. Weight in a distant band can pull a mark far out, and the centre too.", "Densities of states are of both spins, and are converged to about 5%, except beside narrow peaks and in dips. Those at the Fermi level are averaged over about 0.1 eV, so beside a steep edge they take in its tail.", "The rest of the states lies in shells that aren't named, such as most elements' outer s, or in no orbital, as between the atoms. Most metals' empty p shells aren't projected on, so their neighbours' counts and shares take in part of that weight.", "These states are calculated without spin–orbit coupling, which would split In 5p."], "structure": {"cell": {"a": 3.571, "b": 5.028, "c": 17.472}, "sites": [["Mg", "4i", 0, 0, 0.1252], ["Mg", "4i", 0, 0, 0.4149], ["In", "4j", 0.5, 0, 0.2714], ["Ga", "2b", 0, 0.5, 0.5]], "relaxed_in": "r²SCAN", "starting_structure": "a calculated one from the Alexandria database"}, "values": {"filled_shells": {"In 5s": {"electrons_per_atom": 1.4, "centre_eV": -5.33, "lower_mark_eV": -8.7, "upper_mark_eV": -1.4}, "In 5p": {"electrons_per_atom": 2.7, "centre_eV": -3.13, "lower_mark_eV": -7.1, "upper_mark_eV": -0.6}, "Ga 4s": {"electrons_per_atom": 1.6, "centre_eV": -6.4, "lower_mark_eV": -8.0, "upper_mark_eV": -2.4}, "Ga 4p": {"electrons_per_atom": 3.5, "centre_eV": -2.37, "lower_mark_eV": -4.9, "upper_mark_eV": -0.6}}, "states_at_the_fermi_level_per_eV_per_atom": 0.27, "mean_states_per_eV_per_atom_in_ranges_from_the_fermi_level": {"−1.5 to 0 eV": 0.35, "−0.3 to 0 eV": 0.26, "0 to 0.3 eV": 0.31, "0 to 1.5 eV": 0.4}, "shares_at_the_fermi_level_percent": {"In 5p": 35, "Ga 4p": 20, "In 5s": 11, "Ga 4s": 3, "the rest": 31}, "states_at_the_fermi_level_per_eV_per_atom_of_its_element": {"In 5s": 0.1, "In 5p": 0.33, "Ga 4s": 0.052, "Ga 4p": 0.37}}, "ground_state": {"method": "r²SCAN", "program": "our DFT code", "energy_above_hull_meV_per_atom": 81, "magnetic_order": "none"}, "notes_on_the_results": {"notes": ["Within 1.5 eV of the Fermi level the density of states, per eV and atom and averaged over about 0.1 eV, is highest (0.51) at the upper end of that range. Within 1.5 eV of the Fermi level it is lowest (0.26) at −0.10 eV."]}, "run_times": {"this_property": ["Our DFT code, r²SCAN single point with density of states (7 atoms, 10×10×10 k-mesh, 19×19×19 k-mesh for the density of states): 24 s on 16 vCPUs (AMD EPYC)."]}}